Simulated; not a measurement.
{"formula": "LaZnSbO", "space_group": "P4/nmm", "property": "phonon spectrum", "method": {"name": "harmonic phonons by finite displacements in r²SCAN", "program": "The DFT code for the forces and phonopy 4.13 for the interpolation, with our own scripts for the force constants and sums", "known_error": "In our tests of r²SCAN on insulators without moments, the highest optical frequency at Γ, without any longitudinal shift, was typically 1.3% from the measured one (91 crystals) and the entropy at 298 K 1.2% (62), with nine in ten within about 6 and 4%, but one soft polar mode was 30% too low."}, "notes": ["The force constants are from frozen waves at 7 distinct wavevectors, on a superlattice that is at least 11 Å across. The softest waves were calculated again with more k-points.", "The sums over the modes are given whether or not the crystal survives to each temperature, and leave out anharmonicity and thermal expansion.", "An instability between the calculated wavevectors could be missed, as could a weak one to a uniform strain.", "The Debye temperature is that of a Debye spectrum with the same mean frequency, and can lie far from the usual one, which rests on the sound waves.", "The values leave out spin–orbit coupling.", "The remaining notes are on the crystal's structure and ground state.", "With spin–orbit coupling a gap in r²SCAN is usually too narrow, so it needn't be nearer the real one than the gap without."], "caution": "Some of these results are doubtful; see the notes after them.", "values": {"has_imaginary_modes": false, "highest_frequency_cm-1": 485, "optical_frequencies_at_gamma_cm-1": [50, 50, 58, 58, 72, 120, 120, 120, 131, 131, 145, 155, 155, 174, 194, 271, 271, 291, 385, 385, 390], "frequencies_at_zone_boundary_cm-1": {"Z": [18, 18, 39, 39, 57, 59, 66, 66, 117, 117, 121, 132, 132, 149, 155, 155, 174, 207, 273, 273, 290, 385, 385, 485], "R": [48, 48, 58, 58, 76, 76, 101, 101, 110, 110, 145, 145, 152, 152, 168, 168, 182, 182, 299, 299, 330, 330, 426, 426], "X": [48, 48, 52, 52, 86, 86, 101, 101, 109, 109, 145, 145, 149, 149, 168, 168, 183, 183, 306, 306, 331, 331, 420, 420], "M": [52, 52, 84, 84, 102, 102, 104, 104, 115, 115, 133, 133, 159, 159, 181, 181, 198, 198, 260, 260, 269, 269, 482, 482], "A": [54, 54, 83, 83, 102, 102, 102, 102, 114, 114, 136, 136, 160, 160, 182, 182, 197, 197, 260, 260, 271, 271, 478, 478]}, "dispersion_cm-1": {"(ζ, 0, 0)": {"ζ = 0": [0, 0, 0, 50, 50, 58, 58, 72, 120, 120, 120, 131, 131, 145, 155, 155, 174, 194, 271, 271, 291, 385, 385, 390], "ζ = 1/8*": [5, 22, 41, 54, 58, 61, 66, 75, 117, 118, 129, 134, 137, 147, 155, 156, 170, 190, 280, 291, 299, 362, 380, 406], "ζ = 1/4*": [35, 35, 55, 59, 60, 77, 81, 93, 112, 114, 138, 141, 147, 152, 156, 157, 169, 183, 298, 299, 333, 349, 365, 420], "ζ = 3/8*": [42, 51, 56, 57, 66, 90, 93, 104, 106, 112, 142, 142, 148, 153, 164, 165, 178, 181, 303, 313, 316, 347, 394, 427], "ζ = 1/2": [48, 48, 52, 52, 86, 86, 101, 101, 109, 109, 145, 145, 149, 149, 168, 168, 183, 183, 306, 306, 331, 331, 420, 420]}, "(ζ, ζ, 0)": {"ζ = 0": [0, 0, 0, 50, 50, 58, 58, 72, 120, 120, 120, 131, 131, 145, 155, 155, 174, 194, 271, 271, 291, 385, 385, 390], "ζ = 1/8*": [10, 34, 51, 56, 64, 69, 75, 75, 114, 121, 132, 138, 139, 150, 153, 158, 168, 186, 267, 294, 335, 350, 371, 415], "ζ = 1/4*": [47, 52, 56, 68, 79, 85, 93, 98, 106, 122, 137, 146, 148, 159, 160, 166, 177, 178, 261, 294, 304, 333, 429, 446], "ζ = 3/8*": [51, 56, 77, 80, 90, 97, 101, 103, 108, 120, 136, 138, 156, 157, 177, 179, 186, 193, 258, 275, 280, 285, 472, 474], "ζ = 1/2": [52, 52, 84, 84, 102, 102, 104, 104, 115, 115, 133, 133, 159, 159, 181, 181, 198, 198, 260, 260, 269, 269, 482, 482]}, "(0, 0, ζ)": {"ζ = 0": [0, 0, 0, 50, 50, 58, 58, 72, 120, 120, 120, 131, 131, 145, 155, 155, 174, 194, 271, 271, 291, 385, 385, 390], "ζ = 1/8*": [7, 7, 17, 47, 47, 60, 60, 73, 120, 120, 120, 131, 131, 145, 155, 155, 171, 197, 271, 271, 291, 385, 385, 406], "ζ = 1/4*": [12, 12, 33, 43, 43, 63, 63, 72, 119, 119, 120, 132, 132, 147, 155, 155, 169, 202, 272, 272, 290, 385, 385, 441], "ζ = 3/8*": [16, 16, 40, 40, 47, 66, 66, 66, 118, 118, 120, 132, 132, 149, 155, 155, 172, 206, 272, 272, 290, 385, 385, 473], "ζ = 1/2": [18, 18, 39, 39, 57, 59, 66, 66, 117, 117, 121, 132, 132, 149, 155, 155, 174, 207, 273, 273, 290, 385, 385, 485]}}, "density_of_states": {"bin_width_cm-1": 25, "percent_of_modes": [1, 5, 13, 11, 13, 11, 14, 8, 0, 0, 3, 7, 3, 2, 2, 1, 1, 3, 2, 1]}, "mean_frequency_cm-1": 173, "mean_frequency_by_element_cm-1": {"La": 123, "Zn": 120, "Sb": 111, "O": 339}, "debye_temperature_of_the_mean_frequency_K": 332, "widest_gap_cm-1": 51, "branch_groups": [{"branches": 18, "range_cm-1": [0, 207], "kinetic_energy_percent": {"Zn": 33, "Sb": 33, "La": 32}}, {"branches": 6, "range_cm-1": [258, 485], "kinetic_energy_percent": {"O": 97}}], "zero_point_energy_meV_per_atom": 32.2, "vibrational_free_energy_meV_per_atom": {"50 K": 31, "100 K": 26, "200 K": 5, "298 K": -27, "600 K": -167, "1000 K": -412}, "vibrational_entropy_J_per_K_mol_atoms": {"50 K": 5.1, "100 K": 13.6, "200 K": 26.7, "298 K": 35.6, "600 K": 52.3, "1000 K": 64.9}, "isochoric_heat_capacity_J_per_K_mol_atoms": {"50 K": 8.7, "100 K": 15.9, "200 K": 21.4, "298 K": 23.1, "600 K": 24.4, "1000 K": 24.8}, "isochoric_specific_heat_at_298_K_J_per_g_K": 0.27, "mean_on_site_force_constant_N_per_m": {"La": 151, "Zn": 63, "Sb": 105, "O": 114}, "rms_displacement_along_one_axis_at_298_K_Å": null, "rms_displacement_along_one_axis_at_0_K_Å": null, "rms_displacement_by_axis_at_298_K_Å": null}, "structure": {"origin_choice": 2, "cell": {"a": 4.228, "c": 9.602}, "sites": [["La", "2c", 0.25, 0.25, 0.3796], ["Zn", "2a", 0.75, 0.25, 0], ["Sb", "2c", 0.25, 0.25, 0.8226], ["O", "2b", 0.75, 0.25, 0.5]], "relaxed_in": "r²SCAN", "starting_structure": "a calculated one from the Materials Project"}, "ground_state": {"method": "r²SCAN", "program": "dft", "energy_above_hull_meV_per_atom": 0, "magnetic_order": "none"}, "notes_on_the_results": {"notes": ["With so small a gap the electrons are smeared by 0.15 eV, as a metal's are, which can put some of them across it.", "The band gap in r²SCAN is too small for Born charges, so the LO–TO splitting is left out near Γ, and the top of each band of modes may be too low. So may the highest frequency, and any gap between the bands may be too wide or not be real.", "No mode is imaginary at the wavevectors that were calculated. Between them the interpolation dips to 6i cm⁻¹ in a few modes, which is probably its own error.", "The zone's boundary is listed only where a wave doubles the cell. The softest mode there has 56% of its kinetic energy on La and 30% on Sb, and moves the atoms mostly perpendicular to c.", "The displacements are unsettled and may be far off, and the sums at 50 to 200 K are less sure than the rest, since they rest on the longest waves, which the interpolation makes too soft.", "The dispersion's lines are in the reciprocal axes of the conventional cell, and run from Γ up to the wave that doubles the primitive cell. A point with * is interpolated, which is least sure for the lowest branches, and can make a real mode imaginary. Here the interpolation may well make the lowest modes too soft. Without the LO–TO splitting, its longitudinal modes may be too low at ζ = 0, and any interpolated point is less sure.", "The remaining notes are on the crystal's structure and ground state.", "In r²SCAN, a gap as narrow as this crystal's is often half the real one, or less."]}, "run_times": {"this_property": ["r²SCAN single point (8 atoms, 576 k-points): 33 s on 4 vCPUs (Intel Xeon).", "r²SCAN single point, 34 runs: from 15 s (8 atoms, 1,600 k-points) to 3.0 min (32 atoms, 144 k-points) on 16 vCPUs (AMD EPYC), summing to 49 min.", "phonopy, phonon spectrum and thermal properties from given force constants (8 atoms): 2 s on 4 vCPUs (AMD EPYC).", "phonopy, phonon density of states from given force constants (8 atoms): 2 s on 4 vCPUs (AMD EPYC).", "phonopy, phonon dispersion from given force constants (8 atoms): 2 s on 4 vCPUs (AMD EPYC).", "Together these used 13 vCPU-hours."]}}